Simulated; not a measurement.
{"material": "Sr3Rh8B6", "space_group": "Fmmm (69)", "method": "Plane-wave PAW DFT in our DFT code, on a perfect, fully ordered crystal, which may really be disordered, or stable only at another pressure or temperature. The main method, r²SCAN, relaxed it at 0 K within its space group, and searched its primitive cell for a lower electronic or magnetic state. Its Fermi surface is in r²SCAN, PBEsol, LAK (the meta-GGA of Lebeda, Aschebrock and Kümmel), HSE06 and r²SCAN with spin–orbit coupling, all from that structure and any moments, with no further search. Spin–orbit coupling is left out unless it's named. The interpolated bands were cut into sheets at a row of energies, for a thermal mean at 295 K, and Chambers's formula was summed over the electrons' semiclassical orbits on them, without magnetic breakdown. Except in any section on phonons, the scattering isn't calculated. Every state is assumed to have either the same mean free path λ or the same relaxation time, whose size then cancels from the weak-field Hall coefficient. In PBEsol and r²SCAN with spin–orbit coupling the sheets are the program's coarser ones, since the run with the usual ones failed. The Hall tensors for assumed scattering in PBEsol and r²SCAN with spin–orbit coupling, at 295 K, and any bands' parts of them, come instead from further runs, in which our own code summed the weak-field limit of Chambers's formula over the sheets' triangles, with no orbits. Those sheets were cut at the usual accuracy, though in PBEsol and r²SCAN with spin–orbit coupling without the program's optional refinement.", "definitions": "The Hall tensor R is that of E = (R B) × J, and is negative for electrons. Its mean is a third of its trace. The Hall density is 1/|eR|, from that mean, and counts the carriers only for a single round pocket. ρλ is the resistivity times an equal path, and its mean is that of the mean conductivity. The Hall mobility is the size of the mean R over the mean resistivity, so in an anisotropic metal it mixes directions. It's left out where the anisotropy is extreme, or puts it above the mobility for every choice of axes. The ballistic conductance is per area of the named plane. x lies along a, y in the plane of a and b, and z at right angles to both.", "tests": "Our tests, as shares of a Hall tensor's largest component (or of 0.5e-10 m³/C, if that is more), for assumed scattering: in the main method, finer meshes and sheets moved about 4,000 metals' tensors at 0 K by a median 0.3%, about one in 100 by over 10%, and the worst by 56%. Our own sum over the triangles stands in for the orbits where the usual sheets failed, where ρλ differs over tenfold between directions, or where the tensors at 0 and 295 K lie very far apart. In PBEsol, VASP with BoltzTraP2 repeated 131 cells of up to 8 atoms within a median 2.5% for equal paths and 5% for equal times, though a tenth were over about 20% off, and the worst 73%. The finer settings moved the mean transverse magnetoresistance at 100 T nm by a median 0.3% of itself and up to 20%, where it's over 0.001%. HSE06's k-mesh is twice as coarse as the others', and neither it nor the phonons' meshes were tested.", "lab_check": "Our Hall coefficients missed their lab check, which was fixed beforehand for equal paths. In 15 nonmagnetic compounds at room temperature, two of them silicides and none an aluminide, the main method's differed from the measured ones by a median 59%, with one sign wrong, and 5 of 14 elements' signs were wrong too. For equal times the compounds' differed by 57%, with no sign wrong. With the phonons' own scattering they differed by 39%, with no sign wrong, in the 14 that gave a value. Most of the measurements are of films or were read off figures, and three doubtful ones were left out. Other studies of three of our worst misses, which we looked for only afterwards, differ from those used by up to tenfold and lie nearer to ours, so these figures may overstate our errors up to twofold.", "doubts": ["Some of these results are doubtful; see the notes after them."], "with_the_phonons'_scattering": "Its phonons weren't calculated, so its stability is unchecked too.", "Hall_coefficient_at_295_K_for_assumed_scattering_1e-10_m3_C": {"r²SCAN": {"equal_mean_free_paths": {"field along a": 5.88, "field along b": 1.85, "field along c": 4.31, "mean": 4.01}, "equal_relaxation_times": {"field along a": 5.36, "field along b": 2.23, "field along c": 6.35, "mean": 4.64}}, "PBEsol": {"equal_mean_free_paths": {"field along a": 5.45, "field along b": 1.97, "field along c": 4.59, "mean": 4.0}, "equal_relaxation_times": {"field along a": 5.29, "field along b": 2.29, "field along c": 6.48, "mean": 4.69}}, "LAK": {"equal_mean_free_paths": {"field along a": 6.31, "field along b": 2.1, "field along c": 4.23, "mean": 4.21}, "equal_relaxation_times": {"field along a": 5.52, "field along b": 2.47, "field along c": 6.46, "mean": 4.82}}, "HSE06": {"equal_mean_free_paths": {"field along a": 9.16, "field along b": 5.05, "field along c": 3.73, "mean": 5.98}, "equal_relaxation_times": {"field along a": 5.55, "field along b": 4.83, "field along c": 6.77, "mean": 5.72}}, "r²SCAN with spin–orbit coupling": {"equal_mean_free_paths": {"field along a": 6.4, "field along b": 2.11, "field along c": 4.23, "mean": 4.25}, "equal_relaxation_times": {"field along a": 5.78, "field along b": 2.47, "field along c": 5.78, "mean": 4.68}}}, "its_mean_for_equal_paths": {"sign": "All 5 methods with a value have it positive, though they share that assumption.", "range_across_methods_1e-10_m3_C": 1.98, "as_percent_of_their_mean_size": 44.0}, "from_that_mean": {"r²SCAN": {"sign": "as of holes", "Hall_density_1e22_per_cm3": 1.56, "Hall_density_per_atom": 0.217, "Hall_mobility_for_each_nm_of_path_cm2_V_s": 1.82}, "PBEsol": {"sign": "as of holes", "Hall_density_1e22_per_cm3": 1.56, "Hall_density_per_atom": 0.218, "Hall_mobility_for_each_nm_of_path_cm2_V_s": 1.87}, "LAK": {"sign": "as of holes", "Hall_density_1e22_per_cm3": 1.48, "Hall_density_per_atom": 0.207, "Hall_mobility_for_each_nm_of_path_cm2_V_s": 1.84}, "HSE06": {"sign": "as of holes", "Hall_density_1e22_per_cm3": 1.04, "Hall_density_per_atom": 0.146, "Hall_mobility_for_each_nm_of_path_cm2_V_s": 2.3}, "r²SCAN with spin–orbit coupling": {"sign": "as of holes", "Hall_density_1e22_per_cm3": 1.47, "Hall_density_per_atom": 0.205, "Hall_mobility_for_each_nm_of_path_cm2_V_s": 1.91}}, "by_band_in_r²SCAN_for_equal_paths": {"about": "The bands near the Fermi level, upwards in energy, but for those with next to no part. Two that a screw axis sticks together on a face of the zone count as one.", "bands": [{"percent_of_the_conductivity": 6.0, "part_of_the_mean_Hall_coefficient_1e-10_m3_C": 1.3}, {"percent_of_the_conductivity": 52.1, "part_of_the_mean_Hall_coefficient_1e-10_m3_C": 7.82}, {"percent_of_the_conductivity": 41.9, "part_of_the_mean_Hall_coefficient_1e-10_m3_C": -5.11}]}, "magnetoresistance": {"about": "The rise of the resistivity in a field, in % and to no finer than 0.001, for equal paths. It depends only on the field times the path. A mean is over fields and currents along x, y and z. These values have no lab check.", "transverse_mean": {"r²SCAN": {"100 T nm": 2.1, "1000 T nm": 61.0}, "PBEsol": {"100 T nm": 2.1, "1000 T nm": 61.0}, "LAK": {"100 T nm": 2.1, "1000 T nm": 61.0}, "HSE06": {"100 T nm": 1.9, "1000 T nm": 59.0}, "r²SCAN with spin–orbit coupling": {"100 T nm": 1.9, "1000 T nm": 60.0}}, "longitudinal_mean": {"r²SCAN": {"100 T nm": 0.63, "1000 T nm": 11.0}, "PBEsol": {"100 T nm": 0.64, "1000 T nm": 11.0}, "LAK": {"100 T nm": 0.62, "1000 T nm": 10.0}, "HSE06": {"100 T nm": 0.36, "1000 T nm": 5.7}, "r²SCAN with spin–orbit coupling": {"100 T nm": 0.53, "1000 T nm": 10.0}}, "in_r²SCAN_at_100_T_nm": {"field along x": {"current along x": 0.61, "current along y": 2.2, "current along z": 3.1}, "field along y": {"current along x": 1.3, "current along y": 0.89, "current along z": 2.8}, "field along z": {"current along x": 1.2, "current along y": 2.2, "current along z": 0.4}}}, "Fermi_surface": {"r²SCAN": {"rho_lambda_1e-16_ohm_m2": {"along a": 20.9, "along b": 23.9, "along c": 21.4, "mean": 22.0}, "mean_speed_1e5_m_s": 4.85, "ballistic_conductance_1e15_S_m2": {"(001)": 0.318, "(100)": 0.346, "(010)": 0.298, "(110)": 0.331, "(101)": 0.355, "(011)": 0.339, "(111)": 0.34}}, "PBEsol": {"rho_lambda_1e-16_ohm_m2": {"along a": 20.5, "along b": 23.4, "along c": 20.6, "mean": 21.4}, "mean_speed_1e5_m_s": 4.58, "ballistic_conductance_1e15_S_m2": {"(001)": 0.329, "(100)": 0.355, "(010)": 0.307, "(110)": 0.339, "(101)": 0.363, "(011)": 0.348, "(111)": 0.348}}, "LAK": {"rho_lambda_1e-16_ohm_m2": {"along a": 21.6, "along b": 24.4, "along c": 23.0, "mean": 22.9}, "mean_speed_1e5_m_s": 4.84, "ballistic_conductance_1e15_S_m2": {"(001)": 0.3, "(100)": 0.333, "(010)": 0.289, "(110)": 0.32, "(101)": 0.341, "(011)": 0.326, "(111)": 0.329}}, "HSE06": {"rho_lambda_1e-16_ohm_m2": {"along a": 23.2, "along b": 26.2, "along c": 29.3, "mean": 26.0}, "mean_speed_1e5_m_s": 5.62, "ballistic_conductance_1e15_S_m2": {"(001)": 0.249, "(100)": 0.304, "(010)": 0.266, "(110)": 0.295, "(101)": 0.307, "(011)": 0.287, "(111)": 0.299}}, "r²SCAN with spin–orbit coupling": {"rho_lambda_1e-16_ohm_m2": {"along a": 21.0, "along b": 24.3, "along c": 21.7, "mean": 22.3}, "mean_speed_1e5_m_s": 4.74, "ballistic_conductance_1e15_S_m2": {"(001)": 0.314, "(100)": 0.344, "(010)": 0.294, "(110)": 0.328, "(101)": 0.352, "(011)": 0.334, "(111)": 0.337}}}, "at_0_K": {"Hall_coefficient_1e-10_m3_C": {"r²SCAN": {"equal_mean_free_paths": {"field along a": 6.43, "field along b": 2.65, "field along c": 4.56, "mean": 4.55}, "equal_relaxation_times": {"field along a": 5.4, "field along b": 2.42, "field along c": 6.49, "mean": 4.77}}}, "largest_change_of_a_component_with_finer_meshes_and_sheets_in_r²SCAN": {"equal_mean_free_paths": {"1e-10_m3_C": 0.009, "percent_of_the_largest_component": 0.1}, "equal_relaxation_times": {"1e-10_m3_C": 0.006, "percent_of_the_largest_component": 0.1}}}, "copper_calculated_likewise": {"Hall_coefficient_at_295_K_1e-10_m3_C": {"with_the_phonons'_scattering": {"r²SCAN": -0.399, "PBEsol": -0.389, "RPBE": -0.477}, "equal_mean_free_paths": {"r²SCAN": -0.357, "PBEsol": -0.358, "LAK": -0.35, "HSE06": -0.375}, "equal_relaxation_times": {"r²SCAN": -0.452, "PBEsol": -0.453, "LAK": -0.444, "HSE06": -0.472}}, "transverse_magnetoresistance_at_100_T_nm_percent": {"r²SCAN": 0.027, "PBEsol": 0.027, "LAK": 0.027, "HSE06": 0.028}}, "structure_in_r²SCAN": {"conventional_cell": {"lengths_A": [5.5772, 9.9611, 17.0996], "angles_deg": [90.0, 90.0, 90.0]}, "primitive_vectors_A": [[0.0, 4.9805, 8.5498], [2.7886, 0.0, 8.5498], [2.7886, 4.9805, 0.0]], "fractional_sites": [["Sr", 0.0, 0.0, 0.0], ["Sr", 0.1832, 0.1832, 0.8168], ["Sr", 0.8168, 0.8168, 0.1832], ["Rh", 0.25, 0.25, 0.25], ["Rh", 0.75, 0.75, 0.75], ["Rh", 0.4133, 0.4133, 0.5867], ["Rh", 0.5867, 0.5867, 0.4133], ["Rh", 0.0842, 0.0842, 0.4158], ["Rh", 0.4158, 0.4158, 0.0842], ["Rh", 0.9158, 0.9158, 0.5842], ["Rh", 0.5842, 0.5842, 0.9158], ["B", 0.3358, 0.6642, 0.3358], ["B", 0.6642, 0.3358, 0.6642], ["B", 0.4964, 0.1655, 0.8345], ["B", 0.1655, 0.4964, 0.5036], ["B", 0.8345, 0.5036, 0.4964], ["B", 0.5036, 0.8345, 0.1655]]}, "notes_on_the_results": {"doubts": ["In HSE06 the program warned of a possible lower state, with a gap or unpaired spins, though true metals can get that warning too. None was searched for."]}, "run_times": ["r²SCAN relaxation of the crystal, with a search for lower electronic states, in our DFT code (17 atoms): 730 s on 32 vCPUs (Intel Xeon).", "r²SCAN Fermi sheets at 295 K, with their orbits in a magnetic field, in our DFT code (17 atoms): 447 s on 16 vCPUs (AMD EPYC).", "r²SCAN Fermi sheets at 0 K, with their orbits in a magnetic field, in our DFT code, 2 runs (17 atoms): 72 to 148 s each on 16 vCPUs (AMD EPYC).", "PBEsol Fermi sheets at 295 K, with their orbits in a magnetic field, in our DFT code, in which at least one calculation stopped for want of memory: 523 s on 16 vCPUs (Intel Xeon).", "PBEsol Fermi sheets at 295 K, with their orbits in a magnetic field, in our DFT code (17 atoms): 190 s on 16 vCPUs (Intel Xeon).", "LAK Fermi sheets at 295 K, with their orbits in a magnetic field, in our DFT code (17 atoms): 456 s on 16 vCPUs (Intel Xeon).", "HSE06 Fermi sheets at 295 K, with their orbits in a magnetic field, in our DFT code (17 atoms): 1,179 s on 16 vCPUs (Intel Xeon).", "r²SCAN with spin–orbit coupling Fermi sheets at 295 K, with their orbits in a magnetic field, in our DFT code, in which at least one calculation stopped for want of memory: 562 s on 16 vCPUs (Intel Xeon).", "r²SCAN with spin–orbit coupling Fermi sheets at 295 K, with their orbits in a magnetic field, in our DFT code (17 atoms): 446 s on 16 vCPUs (Intel Xeon).", "PBEsol Fermi sheets at 295 K, for the sum over their triangles, in our DFT code (17 atoms): 46 s on 16 vCPUs (AMD EPYC).", "r²SCAN with spin–orbit coupling Fermi sheets at 295 K, for the sum over their triangles, in our DFT code (17 atoms): 237 s on 16 vCPUs (AMD EPYC)."]}